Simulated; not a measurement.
{"material": "amorphous Al₂Sr₂O₅ on GaN", "family": "amorphous insulators on GaN and silicon carbide", "design": {"channel": "GaN", "host": "Al", "guest": "Sr", "share": 0.5, "nitrogen": 0}, "what": "one cell of amorphous Al₂Sr₂O₅", "formula": "Al24Sr24O60", "method": "Quenched from the melt with the learned potential PET-MAD, which also gave the vibrations, and relaxed with its cell in r²SCAN (our DFT code). The gap with vibrations is from one snapshot, so its difference from the gap at rest is noisy. A gap is at Γ. It passes over one filled level for every 20 anions, and up to as many empty ones that are spread over fewer than ten atoms. Our DFT code is version 0.2.0, and VASP is version 6.6.1, in our patched build r10. PET-MAD gives forces in two ways, as the gradient of its energy and by a quicker direct prediction, which needn't agree with it. This cell was quenched with the gradient, and the glasses in the method's own check against measurements with the direct forces. The optical permittivity is from r²SCAN in VASP.", "check_against_measurements": {"summary": "Barriers for holes were compared with 18 photoemission values from three groups, mostly of simple oxides on GaN. A change of insulator within one group's values was 0.63 eV off, against 1.03 eV for predicting no change, but among the metal oxides alone it was hardly better than predicting no change. Barriers for electrons failed the same check (1.6 eV off, no better than no change), and oxynitrides, the interface's own dipole and the other properties are unchecked.", "properties": {"barrier for holes": {"bar": "missed, with an error in a change of 0.63 eV, where 0.5 was allowed and predicting no change gives 1.03", "least_change_taken_as_resolved": "0.65 eV"}}, "failed": {"barrier for electrons": "an error in a change of 1.63 eV, against a bar of 0.50 and 1.60 for predicting no change"}}, "known_limit": "Against 12 measured cases on GaN and SiC, ten of this method's conduction edges were within about 0.8 eV, as often high as low. MgO's was about 3 eV too low, and that of an oxide of Al and Ti 1.5 eV too high. So a change in the barrier for electrons between insulators was no better than predicting none.", "caveats": ["By our own rule, a cell is partly crystallised if its cations' strongest Bragg peak is over half a perfect crystal's. Glassy ones have 0.15 to 0.4 of it, and some lie between.", "The hybrid's gaps of these glasses can miss those of real films by about 2 eV either way. Silica's is 9.9 eV against a measured 8.9 (Afanas'ev and Stesmans, 2000), and MgO's barriers on GaN are 2.3 eV for holes and 0.1 for electrons, against a measured 1.2 and 2.8 (Supardan and colleagues, 2019)."], "quench_ps": 13.8, "partly_crystallised": false, "density_g_cm3": 3.701, "optical_permittivity_zz": 2.85, "gap_ev": {"r2scan": 3.53, "hse06": 4.513, "dielectric_dependent_pbe0": 6.152, "dielectric_dependent_pbe0_with_vibrations": 5.835}, "cations": {"Al": {"anions_around": 4.083, "median_bond_angstrom": 1.767}, "Sr": {"anions_around": 5.958, "median_bond_angstrom": 2.556}}, "largest_force_left_ev_angstrom": 0.029, "structure_from_learned_potential": {"lattice_angstrom": [[11.821, 0.0, 0.0], [0.0, 11.821, 0.0], [0.0, 0.0, 11.821]], "sites_fractional": [["Al", 0.4989, 0.7135, 0.1613], ["O", 0.516, 0.663, 0.4346], ["O", 0.3435, 0.289, 0.2311], ["Al", 0.6269, 0.092, 0.727], ["Sr", 0.8641, 0.6908, 0.6458], ["O", 0.5676, 0.1782, 0.0953], ["O", 0.0996, 0.1009, 0.4381], ["Sr", 0.3535, 0.1926, 0.7431], ["O", 0.6776, 0.6226, 0.597], ["O", 0.9309, 0.1984, 0.07], ["O", 0.2401, 0.0644, 0.2287], ["O", 0.0069, 0.187, 0.6452], ["O", 0.3383, 0.1374, 0.4348], ["O", 0.9176, 0.9389, 0.5758], ["Sr", 0.7072, 0.866, 0.2299], ["Al", 0.229, 0.0547, 0.3798], ["Sr", 0.282, 0.8492, 0.2107], ["O", 0.1523, 0.4141, 0.8088], ["Al", 0.6239, 0.7324, 0.5098], ["Al", 0.2959, 0.9116, 0.8471], ["O", 0.9007, 0.3817, 0.2068], ["Al", 0.1835, 0.101, 0.9546], ["Al", 0.8728, 0.2048, 0.9325], ["Sr", 0.1975, 0.5891, 0.0671], ["Sr", 0.0183, 0.0494, 0.1928], ["Sr", 0.7035, 0.7033, 0.9632], ["O", 0.5581, 0.3772, 0.9404], ["Sr", 0.1208, 0.8585, 0.551], ["O", 0.8483, 0.6707, 0.1149], ["O", 0.831, 0.0737, 0.8746], ["O", 0.3555, 0.8297, 0.9595], ["O", 0.176, 0.6818, 0.6549], ["Al", 0.0805, 0.2851, 0.7438], ["Al", 0.7616, 0.9424, 0.8834], ["O", 0.9462, 0.2907, 0.8323], ["Sr", 0.4713, 0.1358, 0.2766], ["O", 0.6885, 0.4626, 0.1201], ["O", 0.3038, 0.4232, 0.9608], ["O", 0.9425, 0.5075, 0.6733], ["Sr", 0.9934, 0.0031, 0.7603], ["Al", 0.4202, 0.7058, 0.9127], ["O", 0.8062, 0.5449, 0.3226], ["Al", 0.1697, 0.7061, 0.7994], ["Al", 0.0057, 0.3134, 0.1349], ["Sr", 0.8339, 0.3399, 0.6461], ["Sr", 0.3783, 0.6503, 0.6122], ["O", 0.3849, 0.4629, 0.7141], ["Al", 0.291, 0.4807, 0.8225], ["O", 0.62, 0.3496, 0.5951], ["O", 0.212, 0.0467, 0.6436], ["Sr", 0.9578, 0.4959, 0.8768], ["Al", 0.5993, 0.2344, 0.9622], ["Al", 0.8715, 0.8669, 0.4509], ["O", 0.0786, 0.401, 0.0376], ["Al", 0.6176, 0.2099, 0.5441], ["O", 0.839, 0.3301, 0.4336], ["O", 0.119, 0.7497, 0.1537], ["O", 0.2564, 0.911, 0.4074], ["O", 0.7472, 0.5181, 0.88], ["O", 0.6364, 0.6767, 0.1983], ["O", 0.4942, 0.8636, 0.1748], ["O", 0.5406, 0.8239, 0.5916], ["O", 0.4846, 0.6428, 0.0278], ["O", 0.5334, 0.7195, 0.8147], ["O", 0.2216, 0.2148, 0.0424], ["O", 0.5644, 0.1485, 0.8503], ["O", 0.0919, 0.2418, 0.2307], ["O", 0.1893, 0.2902, 0.6167], ["O", 0.3038, 0.5546, 0.4535], ["Sr", 0.7364, 0.2686, 0.2151], ["Sr", 0.6505, 0.4767, 0.439], ["O", 0.7298, 0.1479, 0.6325], ["Sr", 0.5043, 0.985, 0.9997], ["Sr", 0.3265, 0.3482, 0.4285], ["Sr", 0.0015, 0.8093, 0.9986], ["O", 0.3108, 0.0472, 0.9035], ["O", 0.643, 0.9482, 0.7791], ["Sr", 0.456, 0.4294, 0.1219], ["Sr", 0.1134, 0.5079, 0.5592], ["O", 0.4809, 0.4542, 0.3288], ["O", 0.1637, 0.8552, 0.8092], ["O", 0.6975, 0.909, 0.0125], ["O", 0.6253, 0.1888, 0.3972], ["O", 0.7461, 0.2811, 0.9679], ["O", 0.8502, 0.8302, 0.8428], ["O", 0.0805, 0.0069, 0.9949], ["Al", 0.6957, 0.4249, 0.978], ["Al", 0.1816, 0.333, 0.9515], ["O", 0.5176, 0.1234, 0.6251], ["O", 0.3791, 0.6516, 0.2287], ["Sr", 0.9883, 0.6651, 0.2868], ["O", 0.1569, 0.2072, 0.8491], ["Al", 0.5395, 0.8457, 0.7353], ["O", 0.3016, 0.6336, 0.849], ["Al", 0.4148, 0.584, 0.359], ["Al", 0.2291, 0.2116, 0.1892], ["Sr", 0.3984, 0.9748, 0.5499], ["Al", 0.9074, 0.4301, 0.3479], ["O", 0.0362, 0.4904, 0.3779], ["O", 0.967, 0.7533, 0.4634], ["O", 0.7317, 0.8103, 0.4429], ["O", 0.403, 0.9027, 0.7456], ["Al", 0.7522, 0.582, 0.1896], ["Sr", 0.5859, 0.489, 0.7416], ["O", 0.0813, 0.6525, 0.903], ["Sr", 0.8838, 0.121, 0.4781], ["Al", 0.1384, 0.1543, 0.573], ["O", 0.8775, 0.958, 0.3288]]}, "structure_after_r2scan": {"lattice_angstrom": [[11.886, -0.407, -0.031], [-0.407, 11.988, 0.263], [-0.031, 0.263, 11.704]], "sites_fractional": [["Al", 0.4953, 0.7096, 0.1662], ["O", 0.5075, 0.6695, 0.436], ["O", 0.3441, 0.2889, 0.2275], ["Al", 0.629, 0.0974, 0.7254], ["Sr", 0.8564, 0.6864, 0.6557], ["O", 0.5776, 0.1725, 0.0953], ["O", 0.1022, 0.0937, 0.4436], ["Sr", 0.3584, 0.1866, 0.7439], ["O", 0.6652, 0.6304, 0.6012], ["O", 0.9263, 0.1955, 0.071], ["O", 0.2319, 0.0634, 0.2303], ["O", 0.0136, 0.1817, 0.6434], ["O", 0.3369, 0.1357, 0.4338], ["O", 0.9153, 0.937, 0.58], ["Sr", 0.7113, 0.8586, 0.2258], ["Al", 0.225, 0.0498, 0.3823], ["Sr", 0.2834, 0.8437, 0.2189], ["O", 0.1576, 0.4124, 0.8008], ["Al", 0.6151, 0.7409, 0.5138], ["Al", 0.2967, 0.9102, 0.8522], ["O", 0.9082, 0.3844, 0.1967], ["Al", 0.1845, 0.097, 0.9532], ["Al", 0.8734, 0.2068, 0.93], ["Sr", 0.1905, 0.5811, 0.0809], ["Sr", 0.0138, 0.0452, 0.1835], ["Sr", 0.6993, 0.704, 0.9597], ["O", 0.566, 0.3736, 0.9396], ["Sr", 0.1154, 0.8609, 0.5659], ["O", 0.8397, 0.6897, 0.1226], ["O", 0.8257, 0.0795, 0.8731], ["O", 0.3546, 0.8244, 0.9636], ["O", 0.1769, 0.6824, 0.6556], ["Al", 0.0907, 0.2803, 0.739], ["Al", 0.7584, 0.9454, 0.8844], ["O", 0.9567, 0.2848, 0.8249], ["Sr", 0.4652, 0.1403, 0.272], ["O", 0.6911, 0.4671, 0.1155], ["O", 0.3068, 0.4209, 0.9621], ["O", 0.9359, 0.5101, 0.6659], ["Sr", 0.9872, 0.0043, 0.7669], ["Al", 0.4177, 0.7072, 0.917], ["O", 0.8061, 0.5342, 0.3175], ["Al", 0.1718, 0.7003, 0.802], ["Al", 0.0061, 0.3087, 0.1342], ["Sr", 0.8423, 0.3341, 0.6334], ["Sr", 0.3772, 0.652, 0.613], ["O", 0.3934, 0.4718, 0.7184], ["Al", 0.2961, 0.482, 0.8232], ["O", 0.6316, 0.3525, 0.5875], ["O", 0.2142, 0.0464, 0.6515], ["Sr", 0.9616, 0.4836, 0.8683], ["Al", 0.6075, 0.235, 0.9606], ["Al", 0.8702, 0.8668, 0.4553], ["O", 0.083, 0.3927, 0.0311], ["Al", 0.6207, 0.2155, 0.537], ["O", 0.8538, 0.3185, 0.4239], ["O", 0.1204, 0.7445, 0.1544], ["O", 0.2504, 0.909, 0.4141], ["O", 0.7552, 0.5298, 0.8766], ["O", 0.6283, 0.6652, 0.2079], ["O", 0.4978, 0.8564, 0.179], ["O", 0.5342, 0.8287, 0.5923], ["O", 0.4812, 0.6421, 0.0327], ["O", 0.5309, 0.7302, 0.8206], ["O", 0.2155, 0.2087, 0.043], ["O", 0.5716, 0.1513, 0.8486], ["O", 0.0914, 0.2398, 0.2323], ["O", 0.1996, 0.286, 0.6132], ["O", 0.2989, 0.5466, 0.4596], ["Sr", 0.7376, 0.2701, 0.2219], ["Sr", 0.6425, 0.4976, 0.4375], ["O", 0.7308, 0.1511, 0.6231], ["Sr", 0.5098, 0.9814, 0.0036], ["Sr", 0.322, 0.3438, 0.4286], ["Sr", 0.0051, 0.7993, 0.9944], ["O", 0.3092, 0.0427, 0.9107], ["O", 0.6431, 0.9553, 0.7778], ["Sr", 0.4612, 0.4345, 0.118], ["Sr", 0.1099, 0.517, 0.5526], ["O", 0.4728, 0.4626, 0.3318], ["O", 0.166, 0.8469, 0.8117], ["O", 0.6925, 0.9044, 0.013], ["O", 0.6182, 0.1986, 0.3897], ["O", 0.7558, 0.2913, 0.9591], ["O", 0.8461, 0.84, 0.8479], ["O", 0.0719, 0.0035, 0.9854], ["Al", 0.7037, 0.4291, 0.9749], ["Al", 0.1836, 0.3282, 0.9494], ["O", 0.5189, 0.1292, 0.6242], ["O", 0.3684, 0.6508, 0.2309], ["Sr", 0.9806, 0.6792, 0.2927], ["O", 0.1664, 0.2061, 0.8458], ["Al", 0.5363, 0.8537, 0.7365], ["O", 0.3009, 0.632, 0.8492], ["Al", 0.4069, 0.5842, 0.3625], ["Al", 0.2256, 0.2102, 0.1905], ["Sr", 0.397, 0.9787, 0.5519], ["Al", 0.9119, 0.4305, 0.3375], ["O", 0.0365, 0.5046, 0.3672], ["O", 0.9585, 0.7549, 0.4733], ["O", 0.7277, 0.8129, 0.4422], ["O", 0.4062, 0.9126, 0.7517], ["Al", 0.7472, 0.5856, 0.1898], ["Sr", 0.5915, 0.4799, 0.7375], ["O", 0.0794, 0.6434, 0.9061], ["Sr", 0.8923, 0.1176, 0.4765], ["Al", 0.1439, 0.1497, 0.5755], ["O", 0.8828, 0.9551, 0.3272]]}, "run_times": ["r²SCAN and HSE06 on the channel's crystal in our DFT code (4 atoms): 11 s on 16 vCPUs (Intel Xeon).", "melt and quench of the insulator on the channel with PET-MAD, 10 runs (294 atoms): 889 to 1,935 s each on 16 vCPUs (AMD EPYC, Intel Xeon).", "r²SCAN relaxation of the stack in our DFT code, 10 runs (384 atoms): 499 to 1,219 s each on 16 vCPUs (AMD EPYC, Intel Xeon).", "melt, quench and vibrations of the glass with PET-MAD, on its energy's gradient, 6 runs (108 atoms): 2,146 to 4,028 s each on 4 vCPUs (AMD EPYC, Intel Xeon).", "r²SCAN relaxation of the glass in our DFT code, 6 runs (108 atoms): 80 to 471 s each on 16 vCPUs (AMD EPYC, Intel Xeon).", "levels of the glass in our DFT code, once with HSE06 and twice with dielectric-dependent PBE0, 6 runs (108 atoms): 180 to 767 s each on 16 vCPUs (AMD EPYC, Intel Xeon)."]}